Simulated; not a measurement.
{"series": "Exchange of hydroxide, oxide or water for L, with a charge of 0, to give Te(VI) with 3 × L, at a net charge of −1", "what_changes": "the ligand L", "about": "These values are gathered from the members' own records, and the series may have further members that aren't given here. A pair of members is compared in the methods that have both. The methods disagree on it if two put it in opposite orders, each by more than any stated margin, and it's otherwise too close to tell if one is within that margin. Signs are counted likewise. A percentage is null where the mean size is within the margin. Agreement between methods doesn't show that they're right.", "quantities": [{"quantity": "log₁₀ K of exchange, with 12 outer waters", "methods_and_checks": ["Single points in def2-TZVPD and SMD water, with any CCSD(T) in a local approximation (DLPNO) and near its basis limit, on B3LYP-D4's structures and vibrations of the lowest forms that a learned potential proposed, at 25 °C. Any CCSD(T) has ωB97M-V's outer waters. All methods share their arrangements, which scatter by about 6 kJ/mol a solute, so small differences between members may be chance. We found too few measured constants of this sort to check it. As a rough guide, this is the check of our binding constants. Against 553 binding constants that were measured, or follow from measured constants, ωB97M-V's values with 12 outer waters were 2.5 powers of ten off on average (50% of their mean size), with a mean error of +1.8."], "members": [{"member": "fluoride, as HF", "note": "[TeOF₂(OH)₃]⁻ + HF ⇌ [TeOF₃(OH)₂]⁻ + H₂O.", "ωB97M-V": 2.5, "PBE0-D3(BJ)": 2.3, "r²SCAN-D4": 2.4, "CCSD(T)": 2.2}, {"member": "peroxide, as H₂O₂", "note": "[TeO(HO₂)₂(OH)₃]⁻ + H₂O₂ ⇌ [TeO(HO₂)₃(OH)₂]⁻ + H₂O.", "ωB97M-V": -4.6, "PBE0-D3(BJ)": -4.5, "r²SCAN-D4": -3.8, "CCSD(T)": -4.8}], "agreement": {"margin": 0.5, "all methods": {"on_each_member's_sign": {"agree": 2, "disagree": 0}, "on_each_pair's_order": {"agree": 1, "disagree": 0}}, "PBE0-D3(BJ) against ωB97M-V": {"on_each_member's_sign": {"agree": 2, "disagree": 0}, "on_each_pair's_order": {"agree": 1, "disagree": 0}, "mean_difference": -0.05, "mean_absolute_difference_as_percent_of_the_mean_size": 4.2, "mean_absolute_difference_in_changes_between_members_as_percent_of_their_mean_size": 4.2}, "r²SCAN-D4 against ωB97M-V": {"on_each_member's_sign": {"agree": 2, "disagree": 0}, "on_each_pair's_order": {"agree": 1, "disagree": 0}, "mean_difference": 0.35, "mean_absolute_difference_as_percent_of_the_mean_size": 12.7, "mean_absolute_difference_in_changes_between_members_as_percent_of_their_mean_size": 12.7}, "CCSD(T) against ωB97M-V": {"on_each_member's_sign": {"agree": 2, "disagree": 0}, "on_each_pair's_order": {"agree": 1, "disagree": 0}, "mean_difference": -0.25, "mean_absolute_difference_as_percent_of_the_mean_size": 7.0, "mean_absolute_difference_in_changes_between_members_as_percent_of_their_mean_size": 1.4}}}, {"quantity": "log₁₀ K of exchange, with no outer waters", "methods_and_checks": ["Single points in def2-TZVPD and SMD water, with any CCSD(T) in a local approximation (DLPNO) and near its basis limit, on B3LYP-D4's structures and vibrations of the lowest forms that a learned potential proposed, at 25 °C. Each species' form was chosen by ωB97M-V, allowing for outer waters, and so needn't be its lowest without them, or in another method. We found too few measured constants of this sort to check it. As a rough guide, this is the check of our binding constants. Against 553 binding constants that were measured, or follow from measured constants, ωB97M-V's values with no outer waters were 9.3 powers of ten off on average (185% of their mean size), with a mean error of +9.3."], "members": [{"member": "fluoride, as HF", "note": "[TeOF₂(OH)₃]⁻ + HF ⇌ [TeOF₃(OH)₂]⁻ + H₂O.", "ωB97M-V": 4.0, "PBE0-D3(BJ)": 3.9, "r²SCAN-D4": 4.7, "LC-ωPBE-D3(BJ)": 4.1, "CCSD(T)": 3.7}, {"member": "peroxide, as H₂O₂", "note": "[TeO(HO₂)₂(OH)₃]⁻ + H₂O₂ ⇌ [TeO(HO₂)₃(OH)₂]⁻ + H₂O.", "ωB97M-V": -3.5, "PBE0-D3(BJ)": -2.8, "r²SCAN-D4": -1.2, "LC-ωPBE-D3(BJ)": -4.1, "CCSD(T)": -3.6}], "agreement": {"margin": 0.5, "all methods": {"on_each_member's_sign": {"agree": 2, "disagree": 0}, "on_each_pair's_order": {"agree": 1, "disagree": 0}}, "PBE0-D3(BJ) against ωB97M-V": {"on_each_member's_sign": {"agree": 2, "disagree": 0}, "on_each_pair's_order": {"agree": 1, "disagree": 0}, "mean_difference": 0.3, "mean_absolute_difference_as_percent_of_the_mean_size": 10.7, "mean_absolute_difference_in_changes_between_members_as_percent_of_their_mean_size": 10.7}, "r²SCAN-D4 against ωB97M-V": {"on_each_member's_sign": {"agree": 2, "disagree": 0}, "on_each_pair's_order": {"agree": 1, "disagree": 0}, "mean_difference": 1.5, "mean_absolute_difference_as_percent_of_the_mean_size": 40.0, "mean_absolute_difference_in_changes_between_members_as_percent_of_their_mean_size": 21.3}, "LC-ωPBE-D3(BJ) against ωB97M-V": {"on_each_member's_sign": {"agree": 2, "disagree": 0}, "on_each_pair's_order": {"agree": 1, "disagree": 0}, "mean_difference": -0.25, "mean_absolute_difference_as_percent_of_the_mean_size": 9.3, "mean_absolute_difference_in_changes_between_members_as_percent_of_their_mean_size": 9.3}, "CCSD(T) against ωB97M-V": {"on_each_member's_sign": {"agree": 2, "disagree": 0}, "on_each_pair's_order": {"agree": 1, "disagree": 0}, "mean_difference": -0.2, "mean_absolute_difference_as_percent_of_the_mean_size": 5.3, "mean_absolute_difference_in_changes_between_members_as_percent_of_their_mean_size": 2.7}}}, {"quantity": "the product's shortest bond from the centre to that ligand, in Å", "methods_and_checks": ["B3LYP-D4 in C-PCM water, with no outer waters. Each species' form was chosen by ωB97M-V, allowing for outer waters, and so needn't be its lowest without them, or in another method."], "members": [{"member": "fluoride, as HF", "note": "In [TeOF₃(OH)₂]⁻.", "B3LYP-D4": 1.959}, {"member": "peroxide, as H₂O₂", "note": "In [TeO(HO₂)₃(OH)₂]⁻.", "B3LYP-D4": 2.073}]}]}